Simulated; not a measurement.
{"material": "amorphous Ge₂₉Se₇₁", "nominal_atomic_percent": {"Ge": 29.0, "Se": 71.0}, "how_its_cells_were_made": "A learned potential (a NEP) cooled 6 melts of about 100 atoms (starting temperature 1200 K) at 0.7 K/ps, under 0.3 GPa, and another, PET-MAD, annealed them. VASP, in r²SCAN+rVV10 without spin, then relaxed each glass's atoms and volume at 0 K. The melts were cooled under a load, which was chosen to bring six trial glasses near their measured densities. So fast a quench leaves more disorder than a real glass has, and the composition may really crystallise or unmix.", "cells": 6, "density": {"method": "The volume that VASP's r²SCAN+rVV10 gave after the learned potential's quench.", "known_error": "It was about 4% under the measured density in 32 chalcogenide glasses and films.", "g_per_cm3": 4.09}, "thermal_conductivity": {"method": "Calculated by the harmonic theory of Allen and Feldman, in r²SCAN+rVV10 without spin, by our plane-wave PAW DFT code. That relaxed each cell's atoms again at its volume, to 0.003 eV/Å, and found its force constants by perturbation theory, at 300 eV and Γ. They were interpolated to 4×4×4 wavevectors, with the long-ranged forces of the Born charges. A mode's diffusivity sums its couplings to the others by the heat flux, and we gave that sum's delta function a Gaussian's standard deviation of 0.4 to 0.41 meV, which is four spacings of the lower half of the modes. The modes have Bose–Einstein statistics, and the structure is frozen at every temperature. Anharmonicity, the long free paths of sound waves, any electrons' heat and a film's interfaces are left out.", "known_error": "It usually reads low, and it failed its check on changes. For about 35 chalcogenide glasses and films at room temperature, it gave a median of about 0.75 of the measured value, and 0.6 to 1.15 for eight in ten. Most bulk selenides read about 0.7, as did Ge₂Sb₂Te₅, the best-measured film, while one laboratory's films and two Te-rich glasses mostly read high. It followed the changes among bulk Ge–Ga–Se glasses, but among like tellurides it did worse than assuming none. Other temperatures are unchecked, and many such glasses soften or crystallise below 600 K.", "numerical_tests": "In tests on about ten chalcogenide cells, another k-point moved the value at 300 K by up to 4%, and the recommended 500 eV by about 1% at most. Leaving out the Born charges' forces lowered it by 2 to 6%. VASP's force constants, with our own sum, gave 7% more in one cell. Twice the atoms moved GeSe₂'s by −1 ± 3%.", "cautions": ["Some of these results are doubtful; see the notes after them."], "at_300_k_w_per_m_k": 0.142, "its_standard_error_over_the_cells": 0.003, "by_cell_at_300_k_w_per_m_k": {"1": 0.143, "2": 0.154, "3": 0.137, "4": 0.142, "5": 0.134, "6": 0.143}, "thermal_diffusivity_at_300_k_mm2_per_s": 0.114, "by_temperature_w_per_m_k": {"100 K": 0.124, "150 K": 0.134, "200 K": 0.138, "250 K": 0.141, "300 K": 0.142, "400 K": 0.144, "500 K": 0.145, "600 K": 0.145}, "notes_on_the_results": {"cautions": ["In cell 6, some interpolated modes away from Γ are imaginary, and are left out."]}}, "minimum_thermal_conductivity": {"method": "Cahill and Pohl's formula, for comparison, with the speeds of sound from Voigt's averages of VASP's r²SCAN+rVV10 elastic constants. For those a learned potential proposed how the ions follow a strain.", "known_error": "It reads high. For about 35 chalcogenides, the value at 300 K was a median 1.3 times the measured one, and 1.1 to 2.1 for eight in ten. Such cells' Young's moduli average about 14% under the measured ones, so the speeds are probably a little low.", "longitudinal_and_transverse_speeds_km_per_s": [2.07, 1.14], "at_300_k_w_per_m_k": 0.24, "at_high_temperature_w_per_m_k": 0.24}, "thermodynamics": {"method": "Our harmonic sums over the same r²SCAN+rVV10 modes of our DFT code, at constant volume.", "known_error": "They weren't checked against measurements. They leave out anharmonicity, expansion, the glass transition and the configurational entropy.", "heat_capacity_j_per_g_k": {"100 K": 0.214, "150 K": 0.26, "200 K": 0.284, "250 K": 0.296, "300 K": 0.304, "400 K": 0.312, "500 K": 0.316, "600 K": 0.318}, "vibrational_entropy_at_300_k_j_per_k_and_mole_of_atoms": 40.0, "zero_point_energy_mev_per_atom": 28.8}, "vibrations": {"method": "Our sums over the same harmonic r²SCAN+rVV10 modes and Allen–Feldman diffusivities of our DFT code, with the cells pooled. A participation ratio is 1 where all atoms share a mode's energy equally.", "known_error": "They weren't checked against measurements. In four cells of various glasses, VASP's wavenumbers agreed within about 5 cm⁻¹ (root mean square). So small a cell describes the lowest band poorly, and overstates a localised mode's participation ratio.", "columns": ["per cent of the modes", "their mean diffusivity in mm²/s", "per cent of the conductivity at 300 K", "their mean participation ratio at Γ", "per cent of the infrared intensity at Γ, by the Born charges of every cell"], "by_wavenumber_per_cm": {"0 to 20": [3.0, 0.419, 11.9, 0.39, 0.0], "20 to 40": [8.0, 0.279, 20.7, 0.46, 0.2], "40 to 60": [9.4, 0.207, 18.0, 0.44, 0.5], "60 to 80": [10.5, 0.164, 15.8, 0.45, 1.1], "80 to 100": [10.2, 0.116, 10.8, 0.43, 2.0], "100 to 120": [8.4, 0.09, 6.9, 0.41, 2.6], "120 to 140": [4.9, 0.065, 2.9, 0.31, 1.1], "140 to 160": [2.4, 0.024, 0.5, 0.21, 0.4], "160 to 180": [0.6, 0.005, 0.0, 0.1, 0.3], "180 to 200": [5.5, 0.015, 0.7, 0.13, 2.5], "200 to 220": [4.2, 0.014, 0.5, 0.11, 3.4], "220 to 240": [2.9, 0.007, 0.2, 0.07, 6.5], "240 to 260": [6.5, 0.044, 2.4, 0.18, 35.7], "260 to 280": [8.5, 0.055, 3.7, 0.22, 21.3], "280 to 300": [7.3, 0.046, 2.7, 0.22, 11.1], "300 to 320": [6.7, 0.041, 2.1, 0.19, 9.6], "320 to 340": [1.1, 0.019, 0.2, 0.09, 1.6]}}, "dielectric_response": {"method": "Perturbation theory in r²SCAN+rVV10 by our DFT code, on one shifted k-point, with the ions' part from the harmonic modes at Γ. One soft mode can dominate that part in a cell, so these are medians over every cell.", "known_error": "These weren't checked against measurements, and defect levels in a quenched cell's gap can inflate them. In 99 chalcogenide cells the electronic constant was a median 6% above that of a method in VASP, and the static one 9%. In cell 6, the program warned that the k-points may be too few for this response.", "electronic_dielectric_constant": 6.0, "static_dielectric_constant": 7.86, "mean_born_charges_e": {"Ge": 2.29, "Se": -0.94}}, "run_times": ["r²SCAN+rVV10 relaxation, perturbation theory with a field and Allen–Feldman sums in our DFT code, 6 runs (100 atoms): 1,001 to 1,292 s each on 16 vCPUs (AMD EPYC)."]}